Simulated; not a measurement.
{"formula": "Ba2MgBi2", "space_group": "Cmc2_1", "property": "Seebeck coefficient against doping and temperature", "of": {"carriers": "electrons"}, "method": {"name": "Boltzmann equation at a constant relaxation time, on r²SCAN's bands with spin–orbit coupling and without rVV10", "program": "The DFT code and BoltzTraP2 26.3.1", "known_error": "In our tests on 18 doped crystals with gaps under 1 eV in r²SCAN, it missed 76 measured coefficients by 24 μV/K in the median, and nine in ten by under 100. Our checks add no k-points between the lines that a note describes, so a value can occasionally be off by several times what they show, above all where many bands cross near an edge, as in a supercell."}, "notes": ["The undoped values hang on the gap, and the coefficient above all on the assumption that electrons and holes have the same relaxation time. At 300 K they hold only for a perfect crystal, since a real one's defects can outnumber so few carriers.", "Each mass is that of one parabolic band with as many electrons and the same conductivity or Seebeck coefficient. Those are of the electrons alone, and count the undoped crystal's own among them.", "The values without an axis are for grains of all orientations side by side.", "While one sign of carrier conducts, the coefficient depends on how the relaxation time changes with energy, and not on its length. The second set of values has scattering in proportion to the density of states, which in doped crystals missed measurements by more, nearly always falling short, and sometimes had the wrong sign.", "The highest power factor is sought among the dopings of 10¹⁷ to 10²¹ per cm³ that give the coefficient the carriers' own sign, and leave the Fermi level within 0.5 eV of the gap.", "Doping only moves the Fermi level in the static crystal's bands, which is crude at 10²¹ per cm³. Phonon drag and polarons are left out, and whether the crystal can be so doped or so heated isn't calculated.", "The remaining notes are on the crystal's structure and ground state.", "The ground state's two gaps alone don't show whether spin–orbit coupling has inverted the bands.", "Without spin–orbit coupling, the gap in r²SCAN+rVV10 of a compound of Pb, Bi or Po can be far wider than the real one, as it is in PbTe and Bi₂Te₃.", "With spin–orbit coupling a gap in r²SCAN+rVV10 is usually too narrow, unless the bands are inverted, so it needn't be nearer the real one than the gap without."], "caution": "Some of these results are doubtful; see the notes after them.", "structure": {"cell": {"a": 4.996, "b": 18.659, "c": 8.538}, "sites": [["Ba", "4a", 0, 0.0325, 0], ["Ba", "4a", 0, 0.205, 0.3254], ["Mg", "4a", 0, 0.4076, 0.148], ["Bi", "4a", 0, 0.1686, 0.7278], ["Bi", "4a", 0, 0.4372, 0.7929]], "relaxed_in": "r²SCAN+rVV10", "starting_structure": "a calculated one from the Open Quantum Materials Database"}, "values": {"net_doping_per_cm3": [1e+18, 1e+19, 1e+20, 1e+21], "seebeck_coefficient_microvolt_per_K": {"300 K": [-390, -206, -70, -29], "600 K": [-442, -298, -128, -52], "900 K": [-141, -313, -177, -72]}, "seebeck_coefficient_with_scattering_by_density_of_states_microvolt_per_K": {"300 K": [-286, -126, -32, 11], "600 K": [-370, -220, -72, 18], "900 K": [-160, -248, -107, 14]}, "seebeck_coefficient_by_axis_microvolt_per_K": {"a": {"300 K": [-407, -218, -77, -26], "600 K": [-454, -310, -138, -47], "900 K": [-171, -328, -187, -65]}, "b": {"300 K": [-364, -181, -26, null], "600 K": [-375, -251, -72, -83], "900 K": [39, -229, -126, -104]}, "c": {"300 K": [-379, -201, -74, -35], "600 K": [-454, -297, -127, -58], "900 K": [-181, -318, -174, -81]}}, "conductivity_over_relaxation_time_1e18_per_ohm_m_s": {"300 K": [0.098, 0.92, 7.1, 36], "600 K": [0.086, 0.77, 6.4, 35], "900 K": [0.31, 0.71, 5.7, 32]}, "conductivity_over_relaxation_time_by_axis_1e18_per_ohm_m_s": {"a": {"300 K": [0.15, 1.4, 12, 74], "600 K": [0.14, 1.3, 12, 70], "900 K": [0.53, 1.3, 10, 64]}, "b": {"300 K": [0.06, 0.52, 2.6, null], "600 K": [0.041, 0.34, 2.0, 6.8], "900 K": [0.15, 0.26, 1.6, 6.7]}, "c": {"300 K": [0.089, 0.81, 6.3, 27], "600 K": [0.074, 0.67, 5.7, 27], "900 K": [0.25, 0.61, 4.9, 26]}}, "undoped_seebeck_coefficient_microvolt_per_K": {"300 K": -149, "600 K": -100, "900 K": -73}, "undoped_seebeck_coefficient_with_scattering_by_density_of_states_microvolt_per_K": {"300 K": null, "600 K": -129, "900 K": -113}, "undoped_seebeck_coefficient_by_axis_microvolt_per_K": {"a": {"300 K": -43, "600 K": -105, "900 K": -106}, "b": {"300 K": null, "600 K": 55, "900 K": 107}, "c": {"300 K": -503, "600 K": -206, "900 K": -118}}, "undoped_conductivity_over_relaxation_time_1e18_per_ohm_m_s": {"300 K": 0.0001, "600 K": 0.033, "900 K": 0.29}, "undoped_conductivity_over_relaxation_time_by_axis_1e18_per_ohm_m_s": {"a": {"300 K": 0.00017, "600 K": 0.056, "900 K": 0.5}, "b": {"300 K": 7e-05, "600 K": 0.019, "900 K": 0.15}, "c": {"300 K": 7.2e-05, "600 K": 0.025, "900 K": 0.23}}, "undoped_carriers_of_each_sign_per_cm3": {"300 K": 600000000000000.0, "600 K": 2.5e+17, "900 K": 2.7e+18}, "fermi_level_above_the_conduction_band_bottom_eV": {"300 K": [-0.04, 0.02, 0.15, 0.47], "600 K": [-0.16, -0.04, 0.12, 0.45], "900 K": [-0.21, -0.12, 0.09, 0.43]}, "conductivity_mass_in_electron_masses": {"300 K": [0.29, 0.31, 0.39, 0.78], "600 K": [0.36, 0.37, 0.44, 0.81], "900 K": [0.44, 0.44, 0.5, 0.87]}, "seebeck_mass_in_electron_masses": {"300 K": [0.45, 0.47, 0.52, 0.97], "600 K": [0.5, 0.5, 0.53, 0.88], "900 K": [0.54, 0.54, 0.57, 0.82]}, "highest_power_factor_over_relaxation_time_1e10_W_per_m_K2_s": {"300 K": 4.5, "600 K": 11, "900 K": 18}, "doping_at_that_power_factor_per_cm3": {"300 K": 3e+19, "600 K": 7e+19, "900 K": 2e+20}, "seebeck_coefficient_at_that_power_factor_microvolt_per_K": {"300 K": -138, "600 K": -152, "900 K": -143}, "gap_of_these_bands_eV": 0.47}, "ground_state": {"method": "r²SCAN+rVV10", "program": "dft", "energy_above_hull_meV_per_atom": 0, "magnetic_order": "none"}, "notes_on_the_results": {"notes": ["The undoped crystal's own electrons and holes change the coefficient by 10 μV/K or more up to 10¹⁸ per cm³ at 600 K and up to 10¹⁹ at 900 K, and the second set's often at heavier doping and lower temperature too. Those values hang on the gap, and on giving electrons and holes the same relaxation time. r²SCAN usually makes a gap too narrow. HSE06 gives these bands a gap of 0.47 eV.", "The bands have a gap of 0.47 eV, against a gap of 0.90 eV without spin–orbit coupling.", "Within 0.3 eV of their bottom, the conduction bands have minima at Γ (one valley) and at the zone-boundary point k = (0, 1, 0) (one valley, 0.02 eV higher). Here k is in the reciprocal axes of the conventional cell. Valleys with a barrier of under 15 meV between them count as one. Where two bands cross, the interpolation can make the crossing look like a valley.", "The sums count the calculated bands' states within 1.2 eV of the band edges, with BoltzTraP2's limit on the Fermi function's argument (fd._FD_XMAX) set to 60. For the second set, our script finds the mean squared velocity at each energy in bins of 0.005 meV, on up to eight randomly shifted k-meshes.", "BoltzTraP2 interpolated the bands from 360 k-points that symmetry leaves distinct, and misses further points near the edges by about 1 meV. The crystal's lattice planes lie up to 9.3 Å apart, so each k-point near a band edge was put on a line of 16 across the zone, at right angles to those planes. As a check, the sums were repeated with lines of half as many, and with a Fourier series that is smoother from one line to the next, each time with other random shifts. That changes the given tables of Seebeck coefficients and conductivities by 4% or less, with a coefficient's size taken as at least 86 μV/K and at most 500. Any that it changes by over 5%, or doesn't give, is null, as is an axis's coefficient wherever its conductivity is. So is any mass or power factor that rests on one, or itself changes by over 10%, or whose best doping isn't settled."]}, "run_times": {"this_property": ["r²SCAN single point, 2 runs (10 atoms): 17 s (24 k-points) and 34 s (144 k-points) on 4 vCPUs (AMD EPYC).", "r²SCAN single point with band energies (10 atoms, 60 k-points, bands at 102 k-points): 25 s on 16 vCPUs (AMD EPYC).", "r²SCAN single point with band energies (10 atoms, 60 k-points, bands at 11 k-points): 23 s on 4 vCPUs (AMD EPYC).", "r²SCAN+SOC single point with band energies, 4 runs (10 atoms, 48 k-points): from 10 s (bands at 8 k-points) to 93 s (bands at 71 k-points) on 16 vCPUs, summing to 2.7 min.", "r²SCAN+SOC single point with band energies (10 atoms, 48 k-points, bands at 210 k-points): 2.9 min on 16 vCPUs (Intel Xeon).", "BoltzTraP2, band interpolation and Boltzmann transport, 3 runs (10 atoms, 20 bands): from 30 s (360 irreducible k-points) to 39 s (253 irreducible k-points) on 4 vCPUs (AMD EPYC), summing to 1.8 min.", "BoltzTraP2, band interpolation and search for valleys (10 atoms, 20 bands, 156 irreducible k-points): 7 s on 4 vCPUs (AMD EPYC).", "Together these used 1.8 vCPU-hours."]}}